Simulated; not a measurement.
{"property": "energy of a planar fault", "host": "InAs", "host_structure": "zinc-blende", "fault": "twin lamella three spacings thick on (1 1 1)", "series": ["The twin lamella three spacings thick on (1 1 1) in zinc-blende crystals", "Planar faults in zinc-blende InAs"], "definition": "The energy is the excess over the perfect crystal, for each unit of the fault's area. The energy is the whole inclusion's, with both its faces.", "method": "r²SCAN, with plane waves and PAW, in a periodic cell of 30 atoms with no vacuum, and one fault in its 53 Å. The stacking defines the structure, so none was searched for. The atoms and the cell relaxed along the normal, keeping the threefold symmetry. The plane waves faded out smoothly about a cutoff of 390 eV, with Gaussian smearing of 0.01 eV, and energies are taken to zero width. It was relaxed on 6×6×1 k-points, and its energy is on 11×11×1. The DFT code's search for lower electronic states ran on each final structure, and included magnetic ones. HSE06, PBEsol and LDA repeated it as single points on r²SCAN's structures, at 300, 300 and 300 eV. The structures were scaled by 0.996 for PBEsol and 0.986 for LDA, which brings the pure host to that functional's own volume. HSE06 took the coarser mesh, and its energies add r²SCAN's change from that to the finer one. TASK gave band edges alone. There is no spin–orbit coupling, and no vibration or temperature. Neighbours are listed out to 3.23 Å, or to 1.22 times the nearest one's distance if that is more.", "known_errors": "Against measured intrinsic, I2 and single Shockley faults in 20 semiconductors, the median error was 10% (6 mJ/m²) in r²SCAN, 11% in HSE06, 18% in PBEsol and 29% in LDA. r²SCAN missed by a factor of 1.7 to 4.6 in ZnO, where it was low, and in GaN, InN, BeO, ZnS and ZnSe, where it was high. Other stackings' energies weren't checked. Cells half as long again moved 14 faults' energies by 1.2 mJ/m² (0.5%) on average, and at most by 9 (2.5%).", "doubts": ["Some of these results are doubtful; see the notes after them."], "fault_energy_mJ_per_m2": {"r2SCAN": 29.1, "HSE06": 26.1, "PBEsol": 31.1, "LDA": 34.2}, "agreement": "The methods agree on the sign. They span 8.1, or 27% of their mean size.", "band_edges": {"about": "These are one-electron levels of the repeated cell, with no exciton. Each shift is from the perfect crystal's edge, aligned by the atoms' potentials midway between faults, and a narrowing over the gap means that the bands overlap. r²SCAN looked for the edges at the crystal's valleys and along lines of the plane's zone, and the other functionals took its best k-points, which are in the cell's first two reciprocal vectors. A share is a level's within 8 Å of a fault's middle, where 33% of the atoms lie. A level that the fault binds weakly or repels depends on the faults' spacing, and on the field that their steps of potential leave between them. A shift away from the gap comes from the repetition, and a lone fault has none. Against 12 measured falls of an exciton's energy at stacking faults, HSE06's narrowing had a median error of 23% (0.03 eV). It was within 15% for six of seven faults in 4H-SiC and 78% too large for the (4,1) fault, and 31 to 52% too small in GaN, ZnO and GaAs. Other boundaries' levels weren't checked. Cells half as long again moved five narrowings by 0.02 eV (14%) on average, and more than doubled 3C-SiC's, which is polar.", "HSE06": {"perfect_gap_eV": 0.345, "narrowing_eV": -0.012, "last_filled_level": {"shift_eV": -0.001, "share_near_a_fault": 0.46, "k_in_the_plane": [0.0, 0.0]}, "first_empty_level": {"shift_eV": 0.011, "share_near_a_fault": 0.32, "k_in_the_plane": [0.0, 0.0]}}, "r2SCAN": {"perfect_gap_eV": 0.087, "narrowing_eV": -0.004, "last_filled_level": {"shift_eV": 0.007, "share_near_a_fault": 0.46, "k_in_the_plane": [0.0, 0.0]}, "first_empty_level": {"shift_eV": 0.012, "share_near_a_fault": 0.32, "k_in_the_plane": [0.0, 0.0]}}, "TASK": {"perfect_gap_eV": 0.678, "narrowing_eV": -0.006, "last_filled_level": {"shift_eV": 0.006, "share_near_a_fault": 0.44, "k_in_the_plane": [0.0, 0.0]}, "first_empty_level": {"shift_eV": 0.012, "share_near_a_fault": 0.31, "k_in_the_plane": [0.0, 0.0]}}, "agreement_on_the_narrowing": "A method is within 0.01 of zero, so the sign is unsure. They span 0.008, or 109% of their mean size."}, "rise_in_an_electron's_potential_energy_across_the_fault_towards_the_cation_face_eV": {"r2SCAN": 0.024, "HSE06": 0.027, "PBEsol": 0.019, "LDA": 0.015}, "at_the_fault_r2SCAN": {"energy_for_each_cell_of_the_plane_meV": 29.4, "area_of_that_cell_ang2": 16.16, "on_the_coarser_mesh_mJ_per_m2": 28.0, "expansion_along_the_normal_ang": 0.013, "before_relaxing_mJ_per_m2": 29.7, "layers_by_cubic_or_hexagonal_stacking": "cccccchcchccccc", "nearest_inequivalent_atoms": [{"element": "As", "height_ang": -3.97, "stacking": "hexagonal", "neighbours_ang": "3 In at 2.645, 1 In at 2.654", "bader_charge_e": -0.85}, {"element": "In", "height_ang": -3.09, "stacking": "cubic", "neighbours_ang": "4 As at 2.645", "bader_charge_e": 0.85}, {"element": "As", "height_ang": -0.44, "stacking": "cubic", "neighbours_ang": "4 In at 2.645", "bader_charge_e": -0.84}, {"element": "In", "height_ang": 0.44, "stacking": "cubic", "neighbours_ang": "4 As at 2.645", "bader_charge_e": 0.85}, {"element": "As", "height_ang": 3.08, "stacking": "cubic", "neighbours_ang": "4 In at 2.647", "bader_charge_e": -0.85}, {"element": "In", "height_ang": 3.97, "stacking": "hexagonal", "neighbours_ang": "3 As at 2.647, 1 As at 2.654", "bader_charge_e": 0.85}]}, "perfect_crystal_r2SCAN": {"space_group": "F-43m (216)", "unstrained_cell_to_which_the_indices_refer": {"a_ang": 6.109, "b_ang": 6.109, "c_ang": 6.109, "alpha": 90.0, "beta": 90.0, "gamma": 90.0}, "bulk_modulus_at_fixed_shape_and_sites_GPa": 57, "unstrained_gap_eV": 0.09, "atoms": [{"element": "As", "neighbours_ang": "4 In at 2.645", "bader_charge_e": -0.84}, {"element": "In", "neighbours_ang": "4 As at 2.645", "bader_charge_e": 0.84}]}, "structure_r2SCAN": {"space_group": "P3m1 (156)", "cell_ang": [[4.32, 0.0, 0.0], [2.16, 3.741, 0.0], [0.0, 0.0, 52.92]], "atoms_ang": ["In 0.000 0.000 -0.007", "As 0.000 0.000 2.639", "In 4.320 2.494 3.520", "As 4.320 2.494 6.166", "In 2.160 1.247 7.046", "As 2.160 1.247 9.692", "In 0.000 0.000 10.573", "As 0.000 0.000 13.219", "In 4.320 2.494 14.099", "As 4.320 2.494 16.745", "In 2.160 1.247 17.626", "As 2.160 1.247 20.271", "In 0.000 0.000 21.157", "As 0.000 0.000 23.811", "In 2.160 1.247 24.691", "As 2.160 1.247 27.336", "In 4.320 2.494 28.216", "As 4.320 2.494 30.861", "In 0.000 0.000 31.747", "As 0.000 0.000 34.401", "In 4.320 2.494 35.282", "As 4.320 2.494 37.927", "In 2.160 1.247 38.807", "As 2.160 1.247 41.453", "In 0.000 0.000 42.333", "As 0.000 0.000 44.979", "In 4.320 2.494 45.860", "As 4.320 2.494 48.506", "In 2.160 1.247 49.386", "As 2.160 1.247 52.032"]}, "notes_on_the_results": {"doubts": ["In HSE06 the DFT code warned of gap_may_close. That is a numerical caution on a cell with little or no gap, and not a finding."]}, "run_times": ["r²SCAN relaxation of the perfect crystal, in the DFT code (2 atoms): 10 s on 8 vCPUs (AMD EPYC).", "r²SCAN relaxation of a fault, with single points of it and of the perfect crystal, in the DFT code (30 atoms): 225 s on 16 vCPUs (Intel Xeon 6975P-C).", "HSE06 single points on r²SCAN's structures, in the DFT code (30 atoms): 474 s on 16 vCPUs (Intel Xeon 6975P-C).", "PBEsol search for the perfect crystal's volume, in the DFT code (2 atoms): 4 s on 8 vCPUs (AMD EPYC).", "PBEsol single points on r²SCAN's structures, in the DFT code (30 atoms): 96 s on 16 vCPUs (Intel Xeon 6975P-C).", "LDA search for the perfect crystal's volume, in the DFT code (2 atoms): 4 s on 8 vCPUs (AMD EPYC).", "LDA single points on r²SCAN's structures, in the DFT code (30 atoms): 60 s on 16 vCPUs (AMD EPYC).", "TASK single points on r²SCAN's structures, in the DFT code (30 atoms): 228 s on 16 vCPUs (Intel Xeon)."]}